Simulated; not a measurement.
{"subject": "Diffusion of C as an interstitial along the coincidence interface of tetragonal WSi2(110) with N-terminated TiN(111)", "series": ["Interstitials diffusing along the coincidence interface of tetragonal WSi2(110) with N-terminated TiN(111), in which the moving element changes", "Diffusion of C as an interstitial along interfaces of WSi2 (C11b), in which the liner or cap changes"], "method": "Plane-wave PAW r²SCAN, at a cutoff of 510 eV, with no spin–orbit coupling, zero-point energy, tunnelling or entropy. The periodic cell has 141 sites and one defect, 9.0 Å from its images. Its size is fixed, as are the atoms at its second interface, 14.3 Å away through the WSi2 and 9.5 Å on the other side. The perfect crystal's cell has 81 sites, and meshes that are about as dense. The perfect crystal's lowest form, and another that our calculation of its segregation found, were also relaxed in r²SCAN in a cell of 432 sites, where that method puts the other one lower. That changes its lowest energy by -0.09 eV in r²SCAN, -0.08 eV in PBEsol and -0.11 eV in RPBE, and the segregation energies count from there. The perfect crystal's barriers are still the smaller cell's. A learned potential proposed the defect's forms and the hops between them, some of several atoms at once, from 4.5 Å into the WSi2, where heights are negative, to 1.0 Å beyond the interface. The guest wasn't tried on the sites of the TiN or inside that, where it may lie lower. An optimiser of ours then relaxed on r²SCAN's forces the forms that might be lowest, and the forms and saddles of the lowest routes, aiming at 0.03 eV/Å, on 6 k-points and with a Gaussian smearing of 0.25 eV. Those runs had no spin. Hops in which atoms pass from site to site in a ring round the cell, or that take an antisite about half its width from the rest of the defect, were left out. Each relaxed hop was traced from end to end, in steps that move no atom by more than about 1 Å, so a short one may have no points but its ends and its top. No frequencies were calculated. Each energy is a single point on 35 k-points, with a search for lower electronic states, extrapolated from a smearing of 0.15 eV. There the program solves a few k-points and interpolates to the rest, and the search's trials take a coarser mesh. The other methods are such single points on r²SCAN's deciding structures, on 35 k-points, scaled to their own volume of WSi2: PBEsol (480 eV, lengths × 0.9988) and RPBE (480 eV, lengths × 1.011). Lengths, charges and moments are r²SCAN's. A route is a chain of hops that carries C on without end, at least partly along the named direction, and its migration barrier is its highest point over that defect's lowest form. Each migration barrier counts from the lowest state in its own cell, so where the interface binds the mover it can have a higher one than the crystal and still carry more.", "known_errors": "In random cases without a gap, a second search, twice as hard and on another potential, changed the easiest direction's value by 0.03 eV on average (2% of the mean value), and by over 0.1 eV in 4 of 32, and the other direction's by 0.02 eV on average (1% of the mean value), and by over 0.1 eV in 3 of 32. In tests, mostly of metals' grain boundaries, a new search in a cell of about twice the area changed the easiest direction's value by 0.15 eV on average (8% of the mean value), and by over 0.1 eV in 7 of 12, and the other direction's by 0.13 eV on average (6% of the mean value), and by over 0.1 eV in 3 of 11. One ordered boundary or interface at 0 K isn't a real one, which is more disordered and has many routes. In MoSi2 and WSi2 a defect's energy can converge slowly with the cell's size. So a weak binding's sign may differ at a lower coverage. ", "lab_check": "This sort missed its lab check, of activation energies along wires' interfaces. Differences between liners or caps were off by 0.39 eV, or 128% of their measured size. Real liners and caps are often amorphous, and ours are crystals.", "clean_interface": {"method": "r²SCAN", "surface_cells_of_wire_and_partner": [4, 9], "angle_between_their_shortest_lattice_vectors_deg": 0.2, "wire_strain_percent": 0, "partner_principal_strains_percent": [1.2, 0.4], "wire_thickness_A": 14.3, "partner_thickness_A": 9.5, "wire_atoms_in_a_full_layer": 12, "wire_atoms_added_at_the_interface": 6, "wires_outer_layers": [{"atoms": 6, "spacing_from_the_partners_first_layer_A": 1.13}, {"atoms": 12, "spacing_from_the_partners_first_layer_A": 3.4}], "pairs_across_the_interface": {"Si-N": {"shortest_A": 1.7, "within_2.18_A": {"pairs_per_nm2": 12.7, "mean_A": 1.81}}, "Si-Ti": {"shortest_A": 2.63, "within_3.25_A": {"pairs_per_nm2": 14.1, "mean_A": 2.88}}, "W-N": {"shortest_A": 2.03, "within_2.8_A": {"pairs_per_nm2": 8.5, "mean_A": 2.15}}, "W-Ti": {"shortest_A": 2.76, "within_3.86_A": {"pairs_per_nm2": 8.5, "mean_A": 2.94}}}, "work_of_parting_one_layer_within_the_wire_J_m2": 4.5, "found_by": "learned potentials' searches over translations and the number of the wire's formula units, with the lowest forms relaxed in r²SCAN. The orientation and termination were chosen, and the interface was kept sharp."}, "in_the_perfect_crystal": [{"defect": "C as an interstitial", "searched": {"PET-MAD": {"starts": 34, "forms": 4, "paths": 92}, "r²SCAN": {"forms": 3, "paths": 1, "further_tops_looked_at": 12}}, "forms": [{"form": "A", "C": {"neighbours_A": {"Si": [1.83, 1.83, 1.95], "W": [2.01, 2.19]}, "next_atom_beyond_those_A": 2.48, "Voronoi_volume_A3": 8.4, "Bader_charge_e": -2.64}, "over_the_lowest_form_eV": {"r²SCAN": 0.0}}, {"form": "B", "C": {"neighbours_A": {"Si": [1.76, 1.76], "W": [1.98]}, "next_atom_beyond_those_A": 2.31, "Voronoi_volume_A3": 9.7, "Bader_charge_e": -2.37}, "over_the_lowest_form_eV": {"r²SCAN": 0.55}}], "main_hops": [{"hop": 1, "between_forms": ["A", "B"], "atoms_that_move_A": [["C", 1.69]], "C_at_the_top": {"neighbours_A": {"Si": [1.74, 1.9], "W": [1.95, 2.14]}, "next_atom_beyond_those_A": 2.66, "Voronoi_volume_A3": 9.6, "Bader_charge_e": -2.12}, "top_over_its_two_ends_eV": {"r²SCAN": [0.88, 0.33]}, "top_over_the_lowest_form_eV": {"r²SCAN": 0.88}}], "lowest_route_in_any_direction": {"hops_in_a_repeat": 4, "repeat_A": 3.21, "highest_hop": 1, "migration_barrier_eV": {"r²SCAN": 0.88, "PBEsol": 0.92, "RPBE": 0.8}}}], "at_the_interface": [{"defect": "C as an interstitial", "searched": {"PET-MAD": {"starts": 224, "forms": 99, "paths": 1123}, "r²SCAN": {"forms": 14, "paths": 15, "further_tops_looked_at": 30}}, "forms": [{"form": "A", "C": {"height_A": -0.81, "neighbours_A": {"Si": [1.84, 1.91, 1.93]}, "next_atom_beyond_those_A": 2.32, "Voronoi_volume_A3": 11.3, "Bader_charge_e": -2.41}, "over_the_lowest_form_eV": {"r²SCAN": 0.0}}, {"form": "B", "C": {"height_A": -1.04, "neighbours_A": {"Si": [1.89, 1.89, 1.94]}, "next_atom_beyond_those_A": 2.43, "Voronoi_volume_A3": 11.2, "Bader_charge_e": -2.39}, "atoms_between_sites": ["C", "Si"], "host_atoms_well_off_their_sites": 1, "over_the_lowest_form_eV": {"r²SCAN": 0.23}}, {"form": "C", "C": {"height_A": -1.08, "neighbours_A": {"Si": [1.84, 1.85, 1.97]}, "next_atom_beyond_those_A": 2.4, "Voronoi_volume_A3": 10.8, "Bader_charge_e": -2.45}, "over_the_lowest_form_eV": {"r²SCAN": 0.51}}, {"form": "D", "C": {"height_A": -1.08, "neighbours_A": {"Si": [1.83, 1.84, 1.9]}, "next_atom_beyond_those_A": 2.4, "Voronoi_volume_A3": 10.5, "Bader_charge_e": -2.51}, "over_the_lowest_form_eV": {"r²SCAN": 0.57}}, {"form": "E", "C": {"height_A": -0.84, "neighbours_A": {"Si": [1.8, 1.86, 1.87]}, "next_atom_beyond_those_A": 2.27, "Voronoi_volume_A3": 11.7, "Bader_charge_e": -2.51}, "over_the_lowest_form_eV": {"r²SCAN": 0.64}}, {"form": "F", "C": {"height_A": -1.12, "neighbours_A": {"Si": [1.82, 1.85]}, "next_atom_beyond_those_A": 2.16, "Voronoi_volume_A3": 12.3, "Bader_charge_e": -2.2}, "atoms_between_sites": ["C", "Si"], "host_atoms_well_off_their_sites": 1, "over_the_lowest_form_eV": {"r²SCAN": 0.75}}, {"form": "G", "C": {"height_A": -1.02, "neighbours_A": {"Si": [1.73, 1.86, 1.88], "W": [2.06]}, "next_atom_beyond_those_A": 2.73, "Voronoi_volume_A3": 10.8, "Bader_charge_e": -2.64}, "over_the_lowest_form_eV": {"r²SCAN": 1.1}}, {"form": "H", "C": {"height_A": -1.2, "neighbours_A": {"Si": [1.77, 1.78]}, "next_atom_beyond_those_A": 2.39, "Voronoi_volume_A3": 13.3, "Bader_charge_e": -2.22}, "over_the_lowest_form_eV": {"r²SCAN": 1.26}}, {"form": "I", "C": {"height_A": -0.45, "neighbours_A": {"N": [1.49]}, "next_atom_beyond_those_A": 1.96, "Voronoi_volume_A3": 10.8, "Bader_charge_e": -1.26}, "over_the_lowest_form_eV": {"r²SCAN": 1.93}}], "main_hops": [{"hop": 1, "between_forms": ["B", "F"], "atoms_that_move_A": [["C", 1.95]], "C_at_the_top": {"height_A": -0.72, "neighbours_A": {"Si": [1.89, 2.26], "W": [1.99, 2.09]}, "next_atom_beyond_those_A": 2.61, "Voronoi_volume_A3": 12.4, "Bader_charge_e": -1.62}, "top_over_its_two_ends_eV": {"r²SCAN": [1.53, 1.02]}, "top_over_the_lowest_form_eV": {"r²SCAN": 1.77}}, {"hop": 2, "between_forms": ["G", "C"], "atoms_that_move_A": [["C", 2.14]], "C_at_the_top": {"height_A": -1.04, "neighbours_A": {"Si": [1.77, 1.81], "W": [1.96]}, "next_atom_beyond_those_A": 2.42, "Voronoi_volume_A3": 11.3, "Bader_charge_e": -2.15}, "top_over_its_two_ends_eV": {"r²SCAN": [0.69, 1.29]}, "top_over_the_lowest_form_eV": {"r²SCAN": 1.79}}, {"hop": 3, "between_forms": ["G", "H"], "atoms_that_move_A": [["C", 1.98]], "C_at_the_top": {"height_A": -1.0, "neighbours_A": {"Si": [1.77, 1.8, 2.25], "W": [2.0]}, "next_atom_beyond_those_A": 2.67, "Voronoi_volume_A3": 12.0, "Bader_charge_e": -2.24}, "top_over_its_two_ends_eV": {"r²SCAN": [0.78, 0.61]}, "top_over_the_lowest_form_eV": {"r²SCAN": 1.88}}, {"hop": 4, "between_forms": ["I", "E"], "atoms_that_move_A": [["C", 1.28]], "C_at_the_top": {"height_A": -0.45, "neighbours_A": {"N": [1.49]}, "next_atom_beyond_those_A": 1.96, "Voronoi_volume_A3": 10.8, "Bader_charge_e": -1.26}, "top": "Its higher end, as no barrier was found between the two.", "top_over_its_two_ends_eV": {"r²SCAN": [0.0, 1.29]}, "top_over_the_lowest_form_eV": {"r²SCAN": 1.93}}, {"hop": 5, "between_forms": ["C", "D"], "atoms_that_move_A": [["C", 1.98]], "C_at_the_top": {"height_A": -1.02, "neighbours_A": {"Si": [1.76, 1.78], "W": [1.99]}, "next_atom_beyond_those_A": 2.57, "Voronoi_volume_A3": 11.2, "Bader_charge_e": -2.08}, "top_over_its_two_ends_eV": {"r²SCAN": [1.49, 1.43]}, "top_over_the_lowest_form_eV": {"r²SCAN": 1.99}}, {"hop": 6, "between_forms": ["I", "D"], "atoms_that_move_A": [["C", 1.9]], "C_at_the_top": {"height_A": -0.95, "neighbours_A": {"Si": [1.81, 1.82, 2.1], "W": [2.03]}, "next_atom_beyond_those_A": 2.58, "Voronoi_volume_A3": 11.8, "Bader_charge_e": -2.35}, "top_over_its_two_ends_eV": {"r²SCAN": [0.2, 1.56]}, "top_over_the_lowest_form_eV": {"r²SCAN": 2.13}}, {"hop": 7, "between_forms": ["A", "C"], "atoms_that_move_A": [["C", 2.59]], "C_at_the_top": {"height_A": -0.9, "neighbours_A": {"Si": [1.78, 1.85], "W": [1.98]}, "next_atom_beyond_those_A": 2.42, "Voronoi_volume_A3": 11.0, "Bader_charge_e": -2.13}, "top_over_its_two_ends_eV": {"r²SCAN": [2.16, 1.65]}, "top_over_the_lowest_form_eV": {"r²SCAN": 2.16}}], "lowest_route_along_[-111]": {"hops_in_a_repeat": 6, "repeat_A": {"[-111]": 9.03, "the normal to [-111]": 0.0}, "highest_hop": 6, "migration_barrier_eV": {"r²SCAN": 2.13, "PBEsol": 2.03, "RPBE": 1.84}}, "lowest_route_along_the_normal_to_[-111]": {"hops_in_a_repeat": 8, "repeat_A": {"[-111]": 4.46, "the normal to [-111]": 7.85}, "highest_hop": 7, "migration_barrier_eV": {"r²SCAN": 2.16, "PBEsol": 2.03, "RPBE": 1.91}}}], "result": {"in the perfect crystal": {"migration_barrier_eV": {"r²SCAN": 0.88, "PBEsol": 0.92, "RPBE": 0.8}}, "along [-111]": {"migration_barrier_eV": {"r²SCAN": 2.13, "PBEsol": 2.03, "RPBE": 1.84}}, "along the normal to [-111]": {"migration_barrier_eV": {"r²SCAN": 2.16, "PBEsol": 2.03, "RPBE": 1.91}}, "segregation_energy_eV_negative_if_bound": {"r²SCAN": -3.91, "PBEsol": -3.6, "RPBE": -3.37}, "easiest_top_over_the_lowest_state_in_the_perfect_crystal_eV": {"r²SCAN": -1.78, "PBEsol": -1.56, "RPBE": -1.53}, "easiest_direction_less_the_perfect_crystal_eV": {"r²SCAN": 1.24, "PBEsol": 1.11, "RPBE": 1.04}, "agreement": "The methods agree on the sign. In r²SCAN, PBEsol and RPBE the migration barrier is higher along the interface. They span 0.20 eV, or 16% of the largest.", "with_the_segregation_energy_counted": {"about": "That difference plus the segregation energy is the change in the activation energy of the flux that this defect carries, while it's dilute and in equilibrium with the perfect crystal. A strongly bound one soon fills its sites, and then gains less. Another defect may carry more.", "easiest_direction_less_the_perfect_crystal_eV": {"r²SCAN": -2.67, "PBEsol": -2.48, "RPBE": -2.32}, "agreement": "The methods agree on the sign. In r²SCAN, PBEsol and RPBE that flux has a lower activation energy along the interface. They span 0.35 eV, or 13% of the largest."}, "log10_rates": {"about": "The common logarithm of (kT/h) exp(−E/kT), per second, with that migration barrier as E. The prefactor is assumed, and entropies and correlation are left out, so it may be off by a few powers of ten. It's for a defect that is already there.", "at_100_C": {"easiest direction": {"r²SCAN": -15.9, "PBEsol": -14.5, "RPBE": -12.0, "spread": 3.9}, "perfect crystal": {"r²SCAN": 1.0, "PBEsol": 0.5, "RPBE": 2.1, "spread": 1.6}}, "at_400_C": {"easiest direction": {"r²SCAN": -2.8, "PBEsol": -2.1, "RPBE": -0.6, "spread": 2.2}, "perfect crystal": {"r²SCAN": 6.6, "PBEsol": 6.3, "RPBE": 7.2, "spread": 0.9}}}}, "structures": {"of": "C as an interstitial, at the interface, relaxed in r²SCAN", "cell_A": [[9.0291, 0.0, 0.0], [4.4596, 7.8509, 0.0], [0.211, 0.8546, 23.8092]], "interface_at_z_A": 11.9, "symbols": "W Si Si W Si Si W Si Si W Si Si Ti Ti Ti Ti Ti Ti Ti Ti Ti N N N N N N N N N W Si Si W Si Si W Si Si W Si Si W Si Si W Si Si W Si Si W Si Si W Si Si W Si Si W Si Si W Si Si W Si Si W Si Si W Si Si W Si Si W Si Si W Si Si W Si Si W Si Si N N N N N N N N N Ti Ti Ti Ti Ti Ti Ti Ti Ti N N N N N N N N N Ti Ti Ti Ti Ti Ti Ti Ti Ti N N N N N N N N N W Si Si W Si Si C", "lowest_form_A": [[5.16, 8.27, 22.36], [2.98, 1.75, 22.56], [9.95, 3.0, 22.07], [9.8, 8.27, 22.39], [7.52, 1.8, 22.16], [5.14, 3.01, 22.13], [2.99, 4.46, 22.41], [5.26, 5.67, 22.16], [12.0, 7.0, 22.52], [7.52, 4.4, 22.0], [9.71, 5.66, 22.11], [7.5, 7.18, 22.07], [7.49, 6.1, 19.29], [4.54, 0.87, 19.38], [6.02, 3.5, 19.3], [10.52, 6.14, 19.3], [7.53, 0.86, 19.29], [9.01, 3.5, 19.26], [4.46, 6.13, 19.27], [1.49, 0.87, 19.35], [3.0, 3.52, 19.43], [8.99, 5.24, 20.44], [10.48, 7.89, 20.37], [7.53, 2.65, 20.51], [3.0, 5.22, 20.35], [4.51, 7.88, 20.36], [1.38, 2.68, 20.33], [6.01, 5.26, 20.5], [7.47, 7.74, 20.33], [4.6, 2.68, 20.39], [6.15, 5.48, 0.73], [8.41, 6.77, 0.74], [1.66, 0.24, 0.82], [10.65, 5.48, 0.81], [3.9, 6.8, 0.79], [6.18, 0.27, 0.75], [3.94, 1.57, 0.8], [6.19, 2.88, 0.66], [3.91, 4.17, 0.75], [8.43, 1.57, 0.73], [10.67, 2.89, 0.74], [8.39, 4.16, 0.6], [7.3, 3.53, 3.0], [9.55, 4.83, 3.01], [7.28, 6.13, 2.99], [2.79, 3.52, 3.03], [5.05, 4.84, 2.99], [11.78, 6.13, 3.02], [9.53, 7.46, 3.02], [7.33, 0.92, 2.99], [5.05, 2.22, 3.02], [5.01, 7.45, 3.03], [2.82, 0.92, 3.02], [9.55, 2.22, 3.0], [8.45, 1.57, 5.28], [1.68, 2.87, 5.29], [8.43, 4.17, 5.27], [3.94, 1.57, 5.29], [6.2, 2.88, 5.26], [3.9, 4.17, 5.28], [10.68, 5.48, 5.28], [3.9, 6.8, 5.28], [6.2, 0.25, 5.27], [6.17, 5.48, 5.27], [8.43, 6.81, 5.27], [1.68, 0.26, 5.28], [5.02, 7.48, 7.5], [2.82, 0.92, 7.59], [9.59, 2.22, 7.57], [9.55, 7.45, 7.54], [7.33, 0.9, 7.55], [5.06, 2.21, 7.56], [2.79, 3.52, 7.59], [5.04, 4.84, 7.51], [11.8, 6.13, 7.58], [7.32, 3.51, 7.54], [9.58, 4.84, 7.55], [7.3, 6.17, 7.48], [6.15, 5.55, 9.6], [8.4, 6.84, 9.79], [6.14, 8.05, 9.85], [10.63, 5.49, 9.88], [3.95, 6.8, 9.8], [10.69, 8.06, 9.81], [3.98, 1.53, 9.83], [6.23, 2.8, 9.85], [3.97, 4.2, 9.84], [8.5, 1.46, 9.78], [1.71, 2.76, 9.97], [8.36, 4.3, 9.74], [4.46, 2.44, 13.24], [5.95, 5.28, 13.4], [7.56, 7.94, 13.29], [7.66, 2.46, 13.24], [9.1, 5.28, 13.2], [10.26, 7.78, 12.98], [1.52, 2.6, 13.28], [11.84, 5.38, 13.21], [4.39, 7.93, 13.32], [2.92, 1.8, 14.45], [4.43, 4.34, 14.38], [6.02, 7.07, 14.24], [6.02, 1.8, 14.44], [7.55, 4.32, 14.26], [8.93, 6.95, 14.49], [9.1, 1.76, 14.58], [10.52, 4.34, 14.49], [12.05, 6.94, 14.46], [4.53, 0.88, 15.65], [6.01, 3.49, 15.58], [7.46, 6.11, 15.59], [7.51, 0.87, 15.63], [8.98, 3.53, 15.65], [10.5, 6.13, 15.67], [1.54, 0.84, 15.66], [3.02, 3.51, 15.68], [4.46, 6.13, 15.6], [7.47, 7.88, 16.86], [4.5, 2.61, 16.87], [6.0, 5.24, 16.77], [10.51, 7.86, 16.88], [7.51, 2.62, 16.84], [8.98, 5.24, 16.82], [4.45, 7.87, 16.87], [1.52, 2.63, 16.88], [2.96, 5.24, 16.88], [8.98, 6.98, 18.06], [6.02, 1.76, 18.07], [7.48, 4.38, 18.05], [12.0, 6.98, 18.1], [9.02, 1.76, 18.07], [10.51, 4.38, 18.07], [5.98, 6.97, 18.04], [3.02, 1.76, 18.11], [4.5, 4.37, 18.06], [3.01, 3.6, 12.11], [4.34, 0.88, 12.26], [5.51, 4.78, 11.83], [9.18, 3.52, 11.99], [10.43, 6.11, 12.26], [8.21, 1.12, 12.16], [7.02, 4.0, 11.1]], "top_of_the_easiest_route_A": [[5.16, 8.27, 22.36], [2.98, 1.75, 22.56], [9.95, 3.0, 22.07], [9.8, 8.27, 22.39], [7.52, 1.8, 22.16], [5.14, 3.01, 22.13], [2.99, 4.46, 22.41], [5.26, 5.67, 22.16], [12.0, 7.0, 22.52], [7.52, 4.4, 22.0], [9.71, 5.66, 22.11], [7.5, 7.18, 22.07], [7.49, 6.1, 19.29], [4.54, 0.87, 19.38], [6.02, 3.5, 19.3], [10.52, 6.14, 19.3], [7.53, 0.86, 19.29], [9.01, 3.5, 19.26], [4.46, 6.13, 19.27], [1.49, 0.87, 19.35], [3.0, 3.52, 19.43], [8.99, 5.24, 20.44], [10.48, 7.89, 20.37], [7.53, 2.65, 20.51], [3.0, 5.22, 20.35], [4.51, 7.88, 20.36], [1.38, 2.68, 20.33], [6.01, 5.26, 20.5], [7.47, 7.74, 20.33], [4.6, 2.68, 20.39], [6.12, 5.49, 0.72], [8.38, 6.79, 0.73], [1.62, 0.26, 0.81], [10.62, 5.5, 0.8], [3.87, 6.82, 0.78], [6.15, 0.28, 0.74], [3.91, 1.59, 0.8], [6.16, 2.9, 0.66], [3.88, 4.19, 0.75], [8.39, 1.59, 0.72], [10.64, 2.91, 0.73], [8.36, 4.18, 0.6], [7.24, 3.56, 3.0], [9.49, 4.86, 3.0], [7.22, 6.16, 2.98], [2.73, 3.55, 3.01], [4.99, 4.87, 2.98], [11.72, 6.16, 3.01], [9.47, 7.49, 3.02], [7.28, 0.95, 2.98], [5.0, 2.25, 3.02], [4.96, 7.48, 3.02], [2.76, 0.95, 3.01], [9.49, 2.25, 2.99], [8.37, 1.61, 5.27], [1.59, 2.92, 5.27], [8.34, 4.22, 5.26], [3.85, 1.62, 5.27], [6.11, 2.92, 5.25], [3.82, 4.22, 5.26], [10.59, 5.53, 5.27], [3.82, 6.85, 5.27], [6.11, 0.3, 5.26], [6.08, 5.53, 5.26], [8.34, 6.85, 5.24], [1.6, 0.3, 5.27], [4.91, 7.53, 7.53], [2.7, 0.98, 7.54], [9.47, 2.29, 7.53], [9.44, 7.51, 7.5], [7.23, 0.97, 7.54], [4.95, 2.28, 7.54], [2.68, 3.59, 7.55], [4.93, 4.89, 7.49], [11.68, 6.2, 7.54], [7.21, 3.59, 7.53], [9.45, 4.9, 7.57], [7.21, 6.24, 7.48], [6.05, 5.55, 9.58], [8.3, 6.86, 9.79], [5.97, 8.09, 9.92], [10.56, 5.58, 9.85], [3.79, 6.71, 9.78], [10.49, 8.16, 9.73], [3.81, 1.59, 9.78], [6.08, 2.93, 9.83], [3.84, 4.21, 9.79], [8.32, 1.76, 9.72], [1.6, 2.9, 9.87], [8.23, 4.38, 9.85], [4.48, 2.46, 13.25], [6.01, 5.19, 13.3], [7.62, 7.93, 13.28], [7.7, 2.4, 13.12], [9.2, 5.32, 13.15], [10.82, 7.77, 12.98], [1.54, 2.57, 13.3], [11.95, 5.33, 13.29], [4.49, 7.89, 13.5], [2.96, 1.78, 14.52], [4.49, 4.29, 14.38], [6.05, 7.02, 14.3], [6.06, 1.78, 14.44], [7.6, 4.31, 14.21], [8.98, 6.94, 14.46], [9.17, 1.77, 14.55], [10.57, 4.32, 14.5], [12.11, 6.9, 14.56], [4.57, 0.86, 15.63], [6.06, 3.48, 15.57], [7.54, 6.1, 15.56], [7.54, 0.88, 15.66], [9.01, 3.52, 15.64], [10.53, 6.11, 15.68], [1.56, 0.83, 15.69], [3.06, 3.5, 15.69], [4.54, 6.07, 15.64], [7.52, 7.87, 16.86], [4.53, 2.6, 16.87], [6.05, 5.23, 16.76], [10.52, 7.86, 16.89], [7.53, 2.62, 16.84], [9.02, 5.24, 16.82], [4.5, 7.87, 16.89], [1.55, 2.62, 16.89], [3.0, 5.21, 16.89], [9.0, 6.98, 18.06], [6.04, 1.76, 18.07], [7.5, 4.37, 18.05], [12.02, 6.98, 18.1], [9.04, 1.76, 18.07], [10.53, 4.37, 18.08], [6.01, 6.96, 18.04], [3.04, 1.75, 18.11], [4.53, 4.36, 18.06], [2.99, 3.61, 12.06], [3.94, 1.14, 12.15], [5.35, 4.92, 11.75], [9.34, 3.57, 11.99], [10.62, 6.1, 12.26], [7.87, 0.75, 12.45], [8.72, 0.2, 10.95]]}, "run_times": ["search for forms and paths on the learned potential PET-MAD (142 atoms): 6,678 s on 16 vCPUs (AMD EPYC).", "r²SCAN relaxations of forms, paths and saddles in the DFT code, 60 runs (82 to 142 atoms): 54 to 8,629 s each on 8 vCPUs (AMD EPYC, AMD EPYC 9755, Intel Xeon, Intel Xeon 6975P-C).", "search for forms and paths on the learned potential PET-MAD, 25 runs (82 to 142 atoms): 22 to 2,322 s each on 8 vCPUs (AMD EPYC, Intel Xeon).", "r²SCAN single point, with a search for lower electronic states, in the DFT code, 19 runs (141 to 433 atoms): 38 to 74 s each on one H100.", "PBEsol stresses of the perfect crystal, for its lattice, in the DFT code (3 atoms): 22 s on 16 vCPUs (AMD EPYC).", "PBEsol single point, with a search for lower electronic states, in the DFT code, 6 runs (142 to 433 atoms): 23 to 32 s each on one H100.", "RPBE stresses of the perfect crystal, for its lattice, in the DFT code (3 atoms): 25 s on 16 vCPUs (AMD EPYC).", "RPBE single point, with a search for lower electronic states, in the DFT code, 7 runs (141 to 433 atoms): 22 to 36 s each on one H100.", "PBEsol single point, with a search for lower electronic states, in the DFT code (141 atoms): 24 s on one H200.", "r²SCAN single point, with a search for lower electronic states, in the DFT code, 6 runs (81 to 82 atoms): 336 to 612 s each on 8 vCPUs (AMD EPYC, AMD EPYC 9755, Intel Xeon).", "PBEsol single point, with a search for lower electronic states, in the DFT code, 5 runs (81 to 82 atoms): 93 to 192 s each on 8 vCPUs (AMD EPYC).", "RPBE single point, with a search for lower electronic states, in the DFT code, 5 runs (81 to 82 atoms): 153 to 337 s each on 8 vCPUs (AMD EPYC, Intel Xeon).", "r²SCAN relaxation (82 atoms): 100 s on 8 vCPUs (Intel Xeon).", "r²SCAN relaxation, 2 runs (433 atoms): 15 to 18 s each on one H100."]}